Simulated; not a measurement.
{"formula": "FeWO4", "space_group": "P2/c", "property": "relaxed structure and ground state", "method": {"name": "PBE", "program": "dft", "in_general": "The crystal is relaxed with density functional theory in a plane-wave PAW code, using PBE, a GGA functional, with spin. DFT starts from a learned potential's guess (PET-MAD or PET-OMat) where that lies near the starting structure, and from the starting structure too where the guess goes far. A few collinear magnetic orders are tried wherever a moment survives, and the relaxation keeps the starting symmetry unless such an order lowers it. All this is at 0 K, for perfectly ordered crystals, without zero-point energy, spin–orbit coupling, a Hubbard U or long-range dispersion forces.", "caveats": ["The ground state's runs didn't search the filling of the open d or f shell, so a state of lower energy, perhaps with a gap, may have been missed."]}, "values": {"volume_Å3_per_atom": 11.23, "density_g_per_cm3": 7.48, "formation_energy_eV_per_atom": -1.769, "band_gap_eV": 0.07, "least_direct_gap_eV": 0.07, "magnetic_order": "antiferromagnetic", "net_spin_moment_μB_per_formula_unit": 0.0, "largest_atomic_spin_moment_μB": 3.31}, "structure": {"cell": {"a": 4.724, "b": 5.735, "c": 4.975, "beta": 89.3}, "sites": [["Fe", "2e", 0, 0.1505, 0.25], ["W", "2f", 0.5, 0.6744, 0.25], ["O", "4g", 0.2442, 0.1283, 0.6022], ["O", "4g", 0.2821, 0.3877, 0.0724]], "relaxed_in": "PBE", "starting_structure": "a measured one from the Crystallography Open Database", "before_relaxation": {"space_group": "P2/c", "cell": {"a": 4.73, "b": 5.703, "c": 4.952, "beta": 90}, "sites": [["Fe", "2e", 0, 0.1744, 0.25], ["W", "2f", 0.5, 0.6799, 0.25], ["O", "4g", 0.2462, 0.1256, 0.6096], ["O", "4g", 0.2841, 0.395, 0.066]]}}, "measured": ["Measured at an unlisted temperature: a = 4.730 Å, b = 5.703 Å, c = 4.952 Å and β = 90.00° (Zeitschrift für Kristallographie 124, 192, 1967; COD 9008124). The relaxed volume is 0.9% larger. In the measured cell, the relaxed fractional coordinates put every atom within 0.14 Å of its measured place."], "notes_on_the_results": {"notes": ["Relaxed FeWO₄: space group P2/c, 12 atoms in the primitive cell, 11.23 Å³ per atom, 7.48 g/cm³", "Neighbours: Fe has 6 O (2 at 2.09, 2 at 2.10 and 2 at 2.11 Å) [FeO₆ octahedron, angles 81 to 99°]. W has 6 O (2 at 1.82, 2 at 1.93 and 2 at 2.14 Å) [WO₆ octahedron, uneven bonds, angles 77 to 103°]. O1 has 1 W at 1.82 Å and 2 Fe at 2.10 and 2.11 Å. O2 has 2 W at 1.93 and 2.14 Å and 1 Fe at 2.09 Å. The shortest Fe–Fe distance is 3.03 Å, W–W 3.19 Å and Fe–W 3.55 Å.", "Formation energy: −1.769 eV per atom, from ferromagnetic bcc Fe (space group Im-3m), bcc W (space group Im-3m) and O₂ molecules.", "Magnetism: antiferromagnetic, with no net moment. Spins are parallel out to 3.03 Å, and opposed in half of the Fe–Fe pairs at 4.72 Å and in none at 4.98 Å. The spins form alternating (100) layers, 4.7 Å apart. The moments within atomic spheres, whose radii are about 0.4 of each atom's shortest bond and so grow with it, are Fe ±3.31, O1 ±0.05 μB.", "This is the lowest state found from 13 collinear starts. On the structure relaxed from parallel spins, rougher runs with fewer k-points give the states these energies in meV per Fe, by the share of Fe–Fe pairs that are opposed: this order (none at 3.05 Å, none at 4.70 Å, all at 4.73 Å and none at 5.74 Å), −14.0; none at 3.05 Å, all at 4.70 Å, all at 4.73 Å and all at 5.74 Å, −6.6; none at 3.05 Å, all at 4.70 Å, none at 4.73 Å and all at 5.74 Å, −5.5; parallel, 0; all at 3.05 Å, all at 4.70 Å, none at 4.73 Å and none at 5.74 Å, +79. With each relaxed and with the full k-points, this state lies 14.7 meV per Fe below parallel spins. The list leaves out further states, from +33 up.", "Band gap (PBE): 0.07 eV, direct. That is in the zone of the magnetic cell, which is twice as large as the crystal's primitive cell and folds its bands."]}, "run_times": {"this_calculation": ["PBE single point, 8 runs (12 atoms): from 5 s (150 k-points, light settings) to 53 s (150 k-points, spin-polarised, light settings) on 4 vCPUs (Intel Xeon), summing to 2.9 min.", "PBE single point, 14 runs (spin-polarised): from 4 s (24 atoms, 72 k-points, light settings) to 62 s (24 atoms, 336 k-points) on 16 vCPUs (AMD EPYC), summing to 3.1 min.", "PBE relaxation, 5 runs: from 4 s (12 atoms, 300 k-points, 2 steps) to 1.9 min (24 atoms, 144 k-points, spin-polarised, 11 steps) on 16 vCPUs (AMD EPYC), summing to 4.6 min.", "PBE single point with band energies, 2 runs (24 atoms, 336 k-points, spin-polarised): 20 s (bands at 25 k-points) and 1.8 min (bands at 245 k-points) on 16 vCPUs.", "Together these used 2.8 vCPU-hours."]}}